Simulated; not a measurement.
{"formula": "Sc2Ta4Zn3C3", "space_group": "C2/c", "property": "orbital make-up of the electronic states", "method": {"name": "r²SCAN, with Löwdin's projections of the states", "program": "our DFT code", "known_error": "In our tests on 61 crystals, our DFT code and VASP agreed within 0.05 eV on a centre and 1 point on a share nine times in ten, but another choice of orbitals often changes a share by 10 to 60% of itself, and typically moves a centre by 0.1 eV, or by 0.3 for an early metal's d and 0.7 for a metal's p."}, "notes": ["Our DFT code projects the states on free atoms' orbitals, made orthogonal by Löwdin's method, and our own script averages over energy, so counts and shares are approximate.", "A shell's centre is the mean energy of the middle 80% of its filled states, over all its element's atoms, and its marks are the means around their 10% and 90% points. Its count includes its share of the bonds, so a formally empty shell has one too.", "In our tests against measurement (in arXiv:1505.05245 and arXiv:2007.11150), r²SCAN put the d states of Zn and Cd 1.6 to 3.2 eV too high.", "Energies are from the Fermi level, and states are counted down to −17 eV. A shell may have gaps between its marks, so its centre is a mean and needn't be a level. Weight in a distant band can pull a mark far out, and the centre too.", "Densities of states are of both spins, and are converged to about 5%, except beside narrow peaks and in dips. Those at the Fermi level are averaged over about 0.1 eV, so beside a steep edge they take in its tail.", "The rest of the states lies in shells that aren't named, such as most elements' outer s, or in no orbital, as between the atoms. Most metals' empty p shells aren't projected on, so their neighbours' counts and shares take in part of that weight.", "The d shell of Sc is wide enough to take in part of the neighbours' states, so its weight in the filled states and at the Fermi level can be too high.", "These states are calculated without spin–orbit coupling, which would split Ta 5d."], "structure": {"cell": {"a": 9.482, "b": 5.474, "c": 14.144, "beta": 103.28}, "sites": [["Sc", "8f", 0.044, 0.0801, 0.8951], ["Ta", "8f", 0.1107, 0.4075, 0.0824], ["Ta", "8f", 0.2264, 0.4201, 0.4176], ["Zn", "4e", 0, 0.4397, 0.25], ["Zn", "8f", 0.2376, 0.1518, 0.2515], ["C", "4c", 0.25, 0.25, 0], ["C", "8f", 0.0844, 0.253, 0.5001]], "relaxed_in": "r²SCAN", "starting_structure": "a calculated one from the Open Quantum Materials Database"}, "values": {"filled_shells": {"Sc 3d": {"electrons_per_atom": 1.8, "centre_eV": -2.3, "lower_mark_eV": -7.1, "upper_mark_eV": -0.3}, "Ta 5d": {"electrons_per_atom": 4.1, "centre_eV": -3.04, "lower_mark_eV": null, "upper_mark_eV": -0.7}, "Zn 3d": {"electrons_per_atom": 9.9, "centre_eV": -7.11, "lower_mark_eV": -7.5, "upper_mark_eV": -6.8}, "C 2p": {"electrons_per_atom": 3.3, "centre_eV": -4.23, "lower_mark_eV": -5.9, "upper_mark_eV": -2.5}}, "states_at_the_fermi_level_per_eV_per_atom": 0.4, "mean_states_per_eV_per_atom_in_ranges_from_the_fermi_level": {"−1.5 to 0 eV": 0.5, "−0.3 to 0 eV": 0.39, "0 to 0.3 eV": 0.37, "0 to 1.5 eV": 0.38}, "shares_at_the_fermi_level_percent": {"Ta 5d": 54, "Sc 3d": 23, "C 2p": 6, "Zn 3d": 1, "the rest": 15}, "states_at_the_fermi_level_per_eV_per_atom_of_its_element": {"Sc 3d": 0.56, "Ta 5d": 0.65, "Zn 3d": 0.018, "C 2p": 0.1}}, "ground_state": {"method": "r²SCAN", "program": "our DFT code", "energy_above_hull_meV_per_atom": 39, "magnetic_order": "none"}, "notes_on_the_results": {"notes": ["Part of Ta 5d lies far down, among the s bands, which pull its lower mark down to −7.9 eV, so that isn't given as a value.", "Within 1.5 eV of the Fermi level the density of states, per eV and atom and averaged over about 0.1 eV, is highest (0.76) at the lower end of that range. Within 1.5 eV of the Fermi level it is lowest (0.30) at +0.50 eV."]}, "run_times": {"this_property": ["Our DFT code, r²SCAN single point with density of states (24 atoms, 8×8×8 k-mesh, 14×14×14 k-mesh for the density of states): 8.4 min on 16 vCPUs (Intel Xeon)."]}}